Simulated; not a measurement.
{"formula": "C13H16BF2NO3", "space_group": "P1", "property": "relaxed structure and formation energy", "method": {"name": "r²SCAN+rVV10", "program": "dft", "known_error": "On molecular and organic crystals with hydrogen in our tests, none with a Hubbard U, it put 14 formation energies 0.1 eV per atom below their measured enthalpies, and made volumes 5% too small, on average. Its competing phases and elements may have used any of our builds. Put on one zero, their energies agreed within 0.13 meV per atom in nine of ten, but about one magnetic run in fifty ended in another state."}, "notes": ["The hull is built from a list of measured and predicted phases of these elements, in the same method. Most of those were relaxed by a learned potential and then loosely by DFT, which in a few left the potential's cell as it was.", "The formation energy leaves out zero-point energy, which matters with so much hydrogen.", "The cohesive energy is relative to free atoms, and not to free molecules.", "An organic compound can lie far above the hull and still keep, since its bonds change only over high barriers.", "The groups are judged by their atoms' distances, and leave out bonds to metals.", "A label such as C1 counts that element's sites, in the structure's order.", "The formation energy is relative to graphite, H₂ molecules, α-rhombohedral B, O₂ molecules, N₂ molecules and F₂ molecules.", "Our list of phases has no other structure of this formula, so none was compared.", "In a crystal of molecules, the gap in r²SCAN+rVV10 was typically 35 to 45% narrower than by G₀W₀ in our tests."], "caution": "Some of these results are doubtful; see the notes after them.", "structure": {"cell": {"a": 7.844, "b": 9.287, "c": 9.241, "alpha": 96.43, "beta": 96.99, "gamma": 96}, "sites": [["C", "1a", 0, 0, 0], ["C", "1a", 0.007, 0.0797, 0.8827], ["C", "1a", 0.0238, 0.6247, 0.2393], ["C", "1a", 0.0519, 0.5366, 0.7674], ["C", "1a", 0.065, 0.0436, 0.1474], ["C", "1a", 0.0862, 0.2279, 0.8796], ["C", "1a", 0.0796, 0.6599, 0.6732], ["C", "1a", 0.0961, 0.396, 0.6835], ["C", "1a", 0.1584, 0.1742, 0.2123], ["C", "1a", 0.1851, 0.3188, 0.9985], ["C", "1a", 0.2134, 0.2943, 0.1438], ["C", "1a", 0.2872, 0.4081, 0.6647], ["C", "1a", 0.3901, 0.8965, 0.4369], ["C", "1a", 0.4861, 0.3532, 0.5022], ["C", "1a", 0.5141, 0.7803, 0.4397], ["C", "1a", 0.5101, 0.0471, 0.8966], ["C", "1a", 0.5271, 0.9469, -0.0044], ["C", "1a", 0.5638, 0.1968, 0.9197], ["C", "1a", 0.593, 0.7706, 0.5971], ["C", "1a", 0.6042, 0.9705, 0.1489], ["C", "1a", 0.6595, 0.8151, 0.3468], ["C", "1a", 0.6426, 0.2835, 0.0466], ["C", "1a", 0.675, 0.1042, 0.2306], ["C", "1a", 0.6918, 0.2406, 0.1842], ["C", "1a", 0.7727, 0.6913, 0.3297], ["C", "1a", 0.867, 0.5167, 0.8015], ["H", "1a", -0.0085, 0.6374, 0.57], ["H", "1a", 0.0216, 0.3821, 0.5736], ["H", "1a", 0.0656, 0.57, 0.3336], ["H", "1a", 0.0366, 0.964, 0.2213], ["H", "1a", 0.0542, 0.7633, 0.73], ["H", "1a", 0.1344, 0.6793, 0.1991], ["H", "1a", 0.1414, 0.565, 0.8693], ["H", "1a", 0.1923, 0.1841, 0.3305], ["H", "1a", 0.2123, 0.6742, 0.6476], ["H", "1a", 0.2487, 0.4203, 0.9738], ["H", "1a", 0.2919, 0.3841, 0.2153], ["H", "1a", 0.2854, 0.8709, 0.5012], ["H", "1a", 0.3312, 0.9053, 0.3255], ["H", "1a", 0.4434, 0.6746, 0.3909], ["H", "1a", 0.458, 1.0035, 0.4844], ["H", "1a", 0.4485, 0.0006, 0.7874], ["H", "1a", 0.4793, 0.2949, 0.3927], ["H", "1a", 0.4942, 0.7358, 0.6636], ["H", "1a", 0.5529, 0.2947, 0.5829], ["H", "1a", 0.5516, 0.463, 0.5066], ["H", "1a", 0.5378, 0.2545, 0.8253], ["H", "1a", 0.6576, 0.877, 0.6488], ["H", "1a", 0.6882, 0.6933, 0.6021], ["H", "1a", 0.665, 0.3994, 0.0392], ["H", "1a", 0.7241, 0.101, 0.3449], ["H", "1a", 0.745, 0.9111, 0.4024], ["H", "1a", 0.7512, 0.3288, 0.2681], ["H", "1a", 0.7762, 0.4827, 0.7011], ["H", "1a", 0.8309, 0.618, 0.8539], ["H", "1a", 0.8482, 0.434, 0.875], ["H", "1a", 0.93, 0.8912, 0.9717], ["H", "1a", 0.9485, 0.5455, 0.1529], ["B", "1a", 0.5175, 0.7181, 0.0728], ["B", "1a", 0.9452, 0.1269, 0.6427], ["O", "1a", 0.3087, 0.359, 0.5275], ["O", "1a", 0.4044, 0.452, 0.7622], ["O", "1a", 0.4707, 0.8084, 0.9537], ["O", "1a", 0.7348, 0.5674, 0.3533], ["O", "1a", 0.9198, 0.7374, 0.2813], ["O", "1a", 0.9332, 0.0204, 0.7511], ["N", "1a", 0.051, 0.2591, 0.7418], ["N", "1a", 0.5948, 0.8407, 0.1987], ["F", "1a", 0.0264, 0.0745, 0.5261], ["F", "1a", 0.373, 0.6343, 0.1042], ["F", "1a", 0.6414, 0.6299, 0.0359], ["F", "1a", 0.7804, 0.1571, 0.5888]], "relaxed_in": "r²SCAN+rVV10", "before_relaxation": {"source": "a measured one from the Crystallography Open Database", "space_group": "P1", "cell": {"a": 8.158, "b": 9.409, "c": 9.43, "alpha": 98.03, "beta": 94.92, "gamma": 94.97}, "sites": [["C", "1a", 0, 0, 0], ["C", "1a", 0.0019, 0.0776, 0.8869], ["C", "1a", 0.0148, 0.6252, 0.2394], ["C", "1a", 0.0557, 0.5253, 0.7719], ["C", "1a", 0.0691, 0.0405, 0.1423], ["C", "1a", 0.0802, 0.2213, 0.8819], ["C", "1a", 0.0904, 0.6472, 0.6838], ["C", "1a", 0.0945, 0.3809, 0.6893], ["C", "1a", 0.1584, 0.1672, 0.2037], ["C", "1a", 0.178, 0.3096, 0.9974], ["C", "1a", 0.2091, 0.2847, 0.1371], ["C", "1a", 0.2806, 0.3838, 0.6683], ["C", "1a", 0.3968, 0.8945, 0.45], ["C", "1a", 0.4756, 0.362, 0.5036], ["C", "1a", 0.5155, 0.7775, 0.4458], ["C", "1a", 0.5215, 0.0471, 0.9239], ["C", "1a", 0.5328, 0.9444, 0.0157], ["C", "1a", 0.5776, 0.1931, 0.951], ["C", "1a", 0.5903, 0.7686, 0.5972], ["C", "1a", 0.6069, 0.963, 0.1631], ["C", "1a", 0.6544, 0.8097, 0.3506], ["C", "1a", 0.6559, 0.273, 0.0723], ["C", "1a", 0.6785, 0.0939, 0.244], ["C", "1a", 0.6996, 0.2289, 0.2032], ["C", "1a", 0.766, 0.6872, 0.3301], ["C", "1a", 0.8811, 0.5185, 0.8078], ["H", "1a", 0.0152, 0.632, 0.5978], ["H", "1a", 0.035, 0.371, 0.5931], ["H", "1a", 0.0416, 0.5777, 0.3208], ["H", "1a", 0.0523, 0.9722, 0.2033], ["H", "1a", 0.0759, 0.7378, 0.7398], ["H", "1a", 0.1142, 0.6708, 0.2112], ["H", "1a", 0.1286, 0.5459, 0.862], ["H", "1a", 0.1889, 0.1762, 0.3021], ["H", "1a", 0.202, 0.6485, 0.6585], ["H", "1a", 0.2278, 0.3958, 0.9763], ["H", "1a", 0.275, 0.3585, 0.1971], ["H", "1a", 0.3133, 0.8747, 0.5123], ["H", "1a", 0.3456, 0.8959, 0.3547], ["H", "1a", 0.4539, 0.6845, 0.4054], ["H", "1a", 0.457, 0.9867, 0.4856], ["H", "1a", 0.4695, 0.0139, 0.8322], ["H", "1a", 0.4802, 0.3123, 0.4081], ["H", "1a", 0.5057, 0.7337, 0.6521], ["H", "1a", 0.5295, 0.3106, 0.5722], ["H", "1a", 0.5305, 0.4577, 0.5119], ["H", "1a", 0.5583, 0.2435, 0.8741], ["H", "1a", 0.6375, 0.8626, 0.6425], ["H", "1a", 0.6749, 0.7037, 0.5926], ["H", "1a", 0.6839, 0.37, 0.067], ["H", "1a", 0.7173, 0.0886, 0.3386], ["H", "1a", 0.7229, 0.8967, 0.3983], ["H", "1a", 0.7509, 0.3013, 0.2744], ["H", "1a", 0.8079, 0.4918, 0.7211], ["H", "1a", 0.8592, 0.6113, 0.8546], ["H", "1a", 0.8637, 0.4482, 0.871], ["H", "1a", 0.945, 0.9076, 0.979], ["H", "1a", 0.9623, 0.5557, 0.1609], ["B", "1a", 0.5082, 0.7181, 0.0839], ["B", "1a", 0.9384, 0.1227, 0.6551], ["O", "1a", 0.3051, 0.3701, 0.5314], ["O", "1a", 0.3876, 0.405, 0.7635], ["O", "1a", 0.4735, 0.8088, 0.9712], ["O", "1a", 0.7361, 0.5684, 0.3559], ["O", "1a", 0.9039, 0.7329, 0.2776], ["O", "1a", 0.9253, 0.0207, 0.7602], ["N", "1a", 0.0431, 0.2515, 0.7498], ["N", "1a", 0.5922, 0.836, 0.2072], ["F", "1a", 0.016, 0.0671, 0.5388], ["F", "1a", 0.367, 0.6473, 0.1183], ["F", "1a", 0.6167, 0.6182, 0.041], ["F", "1a", 0.7853, 0.1552, 0.6065]]}}, "values": {"formation_energy_eV_per_atom": -0.469, "energy_above_hull_meV_per_atom": 187, "cohesive_energy_eV_per_atom": 4.89, "band_gap_eV": 2.52, "gap_is_direct": true, "least_direct_gap_eV": 2.52, "density_g_per_cm3": 1.43, "volume_Å3_per_atom": 9.16, "magnetic_order": "none", "covalent_groups_of_non_metals_per_formula_unit": {"C13H16BF2NO3": 1}, "dimensions_of_bonding": 0, "is_polar": true, "nearest_neighbours_Å": {"C–H": 1.08, "C–O": 1.21, "C–N": 1.34, "B–F": 1.38}, "neighbours": {"C1, C5, C9, C10, C11, C16, C18, C22, C23 and C24": "1 H at 1.08 to 1.09 Å and 2 C at 1.38 to 1.40 Å (C–C–C 128 to 131°)", "C2 and C17": "1 O at 1.31 to 1.32 Å and 2 C at 1.38 to 1.45 Å", "C3 and C14": "3 H at 1.08 to 1.09 Å and 1 O at 1.44 Å", "C4 and C15": "1 H at 1.09 to 1.10 Å and 3 C at 1.52 to 1.54 Å", "C6 and C20": "1 N at 1.34 Å and 2 C at 1.40 to 1.45 Å", "C7, C13, C19 and C26": "3 H at 1.09 to 1.10 Å and 1 C at 1.52 to 1.53 Å", "C8 and C21": "1 H at 1.09 to 1.10 Å, 1 N at 1.45 to 1.46 Å and 2 C at 1.52 to 1.54 Å", "C12 and C25": "2 O at 1.21 to 1.34 Å (124° apart) and 1 C at 1.52 to 1.53 Å", "H1, H2, H3, H4, H5, H6, H7, H8, H9, H10, H11, H12, H13, H14, H15, H16, H17, H18, H19, H20, H21, H22, H23, H24, H25, H26, H27, H28, H29, H30, H31 and H32": "1 C at 1.08 to 1.10 Å", "B1 and B2": "2 F at 1.38 to 1.40 Å, 1 O at 1.49 Å and 1 N at 1.54 to 1.55 Å", "O1 and O5": "2 C at 1.33 to 1.44 Å (115° apart)", "O2 and O4": "1 C at 1.21 Å", "O3 and O6": "1 C at 1.31 to 1.32 Å and 1 B at 1.49 Å (C–O–B 111°)", "N1 and N2": "2 C at 1.34 to 1.46 Å and 1 B at 1.54 to 1.55 Å", "F1, F2, F3 and F4": "1 B at 1.38 to 1.40 Å"}, "lowest_mixture_of_other_formulas": [{"formula": "C", "share_of_atoms": 0.306}, {"formula": "CH4", "space_group": "I-43m", "share_of_atoms": 0.278, "formation_energy_eV_per_atom": -0.258, "structure_is_from": "the Materials Project"}, {"formula": "H3BO3", "space_group": "P3_2", "share_of_atoms": 0.13, "formation_energy_eV_per_atom": -1.633, "structure_is_from": "the Materials Project"}, {"formula": "NH4F", "space_group": "P-43m", "share_of_atoms": 0.111, "formation_energy_eV_per_atom": -0.962, "structure_is_from": "our own calculations"}, {"formula": "NH4BF4", "space_group": "Pnma", "share_of_atoms": 0.093, "formation_energy_eV_per_atom": -1.911, "structure_is_from": "the Materials Project"}, {"formula": "H2O", "space_group": "R-3", "share_of_atoms": 0.083, "formation_energy_eV_per_atom": -1.067, "structure_is_from": "the Materials Project"}], "energy_above_that_mixture_meV_per_atom": 187}, "measured": ["Measured at an unlisted temperature: a = 8.158 Å, b = 9.409 Å, c = 9.430 Å, α = 98.03°, β = 94.92° and γ = 94.97° (Palai et al., Organic & biomolecular chemistry, 2019; COD 7156896). The relaxed volume is 7.2% smaller. In the measured cell, the relaxed fractional coordinates put the farthest atom 0.43 Å from its measured place. One C atom's 2 nearest O in the measured crystal lie at a mean of 1.25 Å, and in the relaxed one the same atoms lie at a mean of 1.27 Å. Either the calculation or the measurement may be at fault, since published coordinates are often much less sure than the cell."], "notes_on_the_results": {"notes": ["DFT reaches this structure both by itself and after a learned potential has taken the relaxation's first steps. No distortion of lower symmetry was looked for, except any that an order of spins or orbitals brings, so the crystal may be unstable against one.", "The crystal's relaxation moved far from the starting structure.", "Its volume ends 7% smaller than in the measured structure from which it began. The calculation leaves out thermal and zero-point expansion.", "The strongest bonds, judged by their lengths, form separate C₁₃H₁₆BO₃NF₂ groups, and the shortest contact between those is H–F at 2.17 Å. Between atoms other than H it is C–F at 3.12 Å.", "The NH₄F in the mixture lies 11 meV per atom below a measured form, which is in space group P6_3mc (COD 2107259).", "No moments survive from a start with parallel spins.", "The band gap is direct, at the zone-boundary point k = (0, 0, 0.5). Here k is in the reciprocal axes of the conventional cell."]}, "run_times": {"relaxation_and_ground_state": ["The learned potential PET-MAD, first guess at the structure, which DFT may not use (72 atoms): 87 s on 4 vCPUs (AMD EPYC).", "r²SCAN+rVV10 single point, 2 runs (72 atoms, 18 k-points, spin-polarised): 54 s each on 16 vCPUs (Intel Xeon).", "r²SCAN+rVV10 relaxation, 3 runs (72 atoms): from 87 s (12 k-points, 13 steps) to 96 s (60 k-points, 2 steps) on 16 vCPUs (Intel Xeon), summing to 4.6 min.", "r²SCAN+rVV10 single point with band energies, 2 runs (72 atoms, 18 k-points): 72 s (bands at 32 k-points) and 84 s (bands at 94 k-points) on 16 vCPUs (Intel Xeon).", "Together these used 2.5 vCPU-hours."]}}